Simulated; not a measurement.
{"film": "amorphous In–Ga–Zn oxide (In:Ga:Zn = 1:3:6)", "defect": "one added H", "method": "Plane-wave PAW DFT in VASP 6.6.1, with the potentials In_d, Ga_d_GW, Zn, O and H, at 450 eV, in a periodic amorphous cell of about 72 metal atoms, made self-consistent at the one k-point (¼, ¼, ¼). Each run begins with a rough one in PBEsol, which in a charged cell gives a BRMIX warning, as it starts from neutral atoms. Every run is a single point at a structure that r²SCAN relaxed in our DFT code, in a cell that a learned potential had quenched. A defect's structure is a minimum from a search about one site. It needn't be the lowest there, nor its charge the stable one. The cell has one defect for about 100 O, and a uniform background cancels any charge. Its O are matched to the perfect film's by the least movement, which also names any vacant site, and a distance from the defect is from the nearest of that site and its H. r²SCAN and LAK are meta-GGAs, and HSE06 is a screened hybrid. A hyperfine coupling, as ESR or ENDOR sees it, is between the cell's one unpaired electron and a nucleus, with the atoms at rest, scalar relativity and no spin–orbit coupling. It has an isotropic (Fermi contact) part and a dipolar one, and its principal values include both. The core's polarisation is included for O, and left out for the metals. The nuclear g-factors are 5.586 for ¹H, −0.758 for ¹⁷O, 1.231 for ¹¹⁵In, 1.344 for ⁶⁹Ga and 0.350 for ⁶⁷Zn, from PySCF's table. An atom's spin is that within its own sphere, so the atoms' spins add up to less than one, and H's small sphere holds only about 37% of a neutral H atom's. The spread is the share of the atoms over which the spin lies, by the participation ratio of their spins' sizes. The pattern's standard deviation is that in field of all the ESR lines together, resolved splittings included, from the couplings of all the cell's In, Ga and H, taken as those isotopes, over all directions, at a g of 2 and in a much greater field. It isn't one line's width, and where one nucleus gives most of it, ESR may see separate lines. In, Ga and Zn count as bonded to O within 2.65, 2.35 and 2.5 Å, and to H within 2.45, 2.2 and 2.25, and H to O within 1.3.", "film's_making": "The film is modelled by 8 cubic, periodic and stoichiometric cells of 154 atoms, with no surface and no hydrogen of their own. A learned potential cooled each from a melt, at 10 K/ps from 1,900 to 700 K, at no pressure. r²SCAN relaxed the cells to zero pressure, though a cube keeps a shear stress of about 1 GPa, and aged them: it put a vacancy (neutral, and +2) or a proton at each O, or a hydride beside each metal atom, relaxed, undid that and relaxed again, and kept any form that was over 0.04 eV lower with no O–O or metal–metal bond. A wider search can still find lower ones. A sputtered or ALD film isn't made so, and its structure may differ.", "known_errors": "Such a form is almost never the stable one, and many sites have none. Of about 2,100, 99% lay over the mean of the two neighbouring charges in HSE06, and a neutral H atom by 1.7 to 3.2 eV. In eight small radicals in r²SCAN, each element's largest principal values were on average within 3% of those of PySCF with all electrons. In another, whose spin lies in a p orbital of O, r²SCAN's isotropic part there was 50% too large, and HSE06's 4%. At a Zn with spin in its d shell, the core's term that is left out can exceed the isotropic coupling. In six defects' cells in r²SCAN, four k-points moved the largest isotropic coupling by at most 3%, though in three the gap closed, so a larger cell, which wasn't tried, might not hold the electron so. LAK's and HSE06's values are at r²SCAN's structure, and would differ at their own. No second code has repeated a film.", "lab_check": "Against the largest principal values at ten nuclei, of interstitial Zn in ZnSe, H in CaF₂, muonium in MgO and the radicals ZnH, GaO and InO, HSE06's median miss was 5%, with eight within 30%, which passes our bars of 15% and three quarters. r²SCAN's was 5%, and LAK's 6%. But the only Ga and In among them, in GaO and InO, were 46 and 68% too small in HSE06, 30 and 44% in r²SCAN, and 10 and 12% in LAK. We found no measured coupling of a vacancy, or in a film.", "series": "Hyperfine couplings: added H atoms in amorphous In–Ga–Zn oxide (In:Ga:Zn = 1:3:6)", "cell": {"name": "cell 6, site 124", "atoms_with_no_defect": "In7 Ga21 Zn42 O84", "side_Å": 12.43, "film's_density_g/cm³": 5.44}, "charge": "0", "hydrogen_is": "H on metal", "about_this_form": ["This form is a minimum in r²SCAN, but not in HSE06. Relaxing it in HSE06 in our DFT code led to another structure, with a move of 1.2 Å and a formation energy about 1.8 eV lower, whose highest electron lies in the conduction band. All values here, HSE06's included, are at r²SCAN's structure."], "electrons": "one fewer than O²⁻, OH⁻, H⁻ and H₂ need, as with a neutral H atom or a hole on O", "spin's_spread": {"r²SCAN": 0.04, "LAK": 0.04, "HSE06": 0.034}, "atom_with_the_most_spin_in_its_sphere": {"r²SCAN": "H 154", "LAK": "H 154", "HSE06": "H 154"}, "nuclei,_which_are_any_H_and_the_atoms_with_the_most_spin_or_contact_density": [{"nucleus": "¹H of atom 154", "neighbours_(and_how_many_O_each_metal_has)": "Zn at 1.81 Å (5 O), Zn at 1.83 Å (4 O); nearest O at 2.18 and 2.52 Å", "spin_in_s,_p_and_d": {"r²SCAN": "0.210 0.001 0.000", "LAK": "0.210 0.001 0.000", "HSE06": "0.235 0.000 0.000"}, "isotropic_coupling_MHz": {"HSE06": 894}, "principal_values_MHz": {"HSE06": [891, 894, 897]}}, {"nucleus": "¹⁷O of atom 109", "neighbours_(and_how_many_O_each_metal_has)": "Ga at 1.85 Å (4 O), Zn at 1.93 Å (4 O), Zn at 1.98 Å (4 O); H at 2.18 Å", "from_the_defect_Å": 2.18, "in_the_perfect_film": "Ga at 1.84 Å (4 O), Zn at 1.88 Å (4 O), Zn at 1.97 Å (4 O)", "moved_from_there_Å": 0.16, "spin_in_s,_p_and_d": {"r²SCAN": "0.007 0.180 0.000", "LAK": "0.007 0.194 0.000", "HSE06": "0.007 0.189 0.000"}, "isotropic_coupling_MHz": {"HSE06": -47}, "principal_values_MHz": {"HSE06": [-10, -11, -121]}}, {"nucleus": "¹⁷O of atom 116", "neighbours_(and_how_many_O_each_metal_has)": "Ga at 1.83 Å (4 O), Zn at 1.93 Å (4 O), Zn at 2.01 Å (5 O), Ga at 2.28 Å (5 O)", "from_the_defect_Å": 2.53, "in_the_perfect_film": "Ga at 1.82 Å (4 O), Zn at 1.93 Å (4 O), Zn at 1.93 Å (5 O)", "moved_from_there_Å": 0.51, "spin_in_s,_p_and_d": {"r²SCAN": "0.003 0.078 0.000", "LAK": "0.004 0.081 0.000", "HSE06": "0.004 0.074 0.000"}, "isotropic_coupling_MHz": {"HSE06": -25.5}, "principal_values_MHz": {"HSE06": [-10.9, -11.0, -54.7]}}, {"nucleus": "⁶⁷Zn of atom 40", "neighbours": "O at 1.96, 2.01, 2.15, 2.20 and 2.41 Å; H at 1.81 Å; nearest metal Zn at 2.82 Å", "from_the_defect_Å": 1.81, "in_the_perfect_film": "O at 1.93, 1.97, 2.10, 2.14 and 2.41 Å; nearest metal Zn at 2.72 Å", "moved_from_there_Å": 0.11, "spin_in_s,_p_and_d": {"r²SCAN": "-0.004 0.010 0.049", "LAK": "-0.004 0.009 0.050", "HSE06": "-0.003 0.013 0.041"}, "isotropic_coupling_MHz": {"HSE06": -16.5}, "principal_values_MHz": {"HSE06": [-1.0, -22.9, -25.7]}}, {"nucleus": "⁶⁷Zn of atom 59", "neighbours": "O at 1.93, 1.98, 2.07 and 2.09 Å; H at 1.83 Å; nearest metal Ga at 2.84 Å", "from_the_defect_Å": 1.83, "in_the_perfect_film": "O at 1.88, 1.99, 2.03 and 2.10 Å; nearest metal Ga at 2.83 Å", "moved_from_there_Å": 0.15, "spin_in_s,_p_and_d": {"r²SCAN": "-0.010 -0.001 0.046", "LAK": "-0.010 -0.003 0.047", "HSE06": "-0.011 0.000 0.039"}, "isotropic_coupling_MHz": {"HSE06": -46.9}, "principal_values_MHz": {"HSE06": [-35.9, -49.6, -55.3]}}, {"nucleus": "⁶⁹Ga of atom 7", "neighbours": "O at 1.82, 1.83, 1.87 and 1.87 Å; nearest metal Ga at 2.95 Å", "from_the_defect_Å": 2.91, "in_the_perfect_film": "O at 1.82, 1.82, 1.85 and 1.91 Å; nearest metal Ga at 3.00 Å", "moved_from_there_Å": 0.12, "spin_in_s,_p_and_d": {"r²SCAN": "-0.001 -0.002 0.000", "LAK": "-0.001 -0.002 0.000", "HSE06": "-0.001 -0.002 -0.001"}, "isotropic_coupling_MHz": {"HSE06": -17.2}, "principal_values_MHz": {"HSE06": [-16.9, -17.1, -17.6]}}, {"nucleus": "⁶⁹Ga of atom 25", "neighbours": "O at 1.84, 1.84, 1.85 and 1.87 Å; nearest metal Zn at 2.95 Å", "from_the_defect_Å": 2.94, "in_the_perfect_film": "O at 1.84, 1.84, 1.85 and 1.88 Å; nearest metal Zn at 2.92 Å", "moved_from_there_Å": 0.03, "spin_in_s,_p_and_d": {"r²SCAN": "-0.002 -0.003 0.003", "LAK": "-0.003 -0.004 0.003", "HSE06": "-0.002 -0.003 0.002"}, "isotropic_coupling_MHz": {"HSE06": -33.4}, "principal_values_MHz": {"HSE06": [-31.9, -33.8, -34.4]}}], "ESR_pattern's_standard_deviation_mT": {"whole": {"r²SCAN": 14.6, "LAK": 14.6, "HSE06": 16.0}, "without_the_nucleus_that_adds_most": {"r²SCAN": 1.8, "LAK": 2.2, "HSE06": 1.6}}, "run_times": ["r²SCAN single point with spin, and hyperfine couplings, in VASP (155 atoms): 961 s on 16 vCPUs (Intel Xeon).", "LAK single point with spin, and hyperfine couplings, in VASP (155 atoms): 1,496 s on 16 vCPUs (AMD EPYC).", "HSE06 single point with spin, and hyperfine couplings, in VASP (155 atoms): 2,750 s on 32 vCPUs (Intel Xeon)."]}